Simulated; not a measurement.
{"formula": "Ba3Th2HfAs6", "space_group": "C2/m", "property": "relaxed structure and formation energy", "method": {"name": "r²SCAN+rVV10", "program": "our DFT code"}, "notes": ["A learned potential took the relaxation's first steps, and DFT finished it. No distortion of lower symmetry was looked for, except any that an order of spins or orbitals brings, so the crystal may be unstable against one.", "The values with spin–orbit coupling rest on a further run, with no atom moved. All the others leave it out. In our tests on ThN and ThTe, the coupling raised the formation energy by 0.01 eV per atom in our DFT code, but by 0.06 and 0.03 in VASP.", "The hull is built from a list of measured and predicted phases of these elements, in the same method. Most of those were relaxed by a learned potential and then loosely by DFT, which in a few left the potential's cell as it was.", "In our tests the cohesive energies of 22 transition metals missed by 0.4 eV per atom on average, and a compound carries its elements' errors in proportion.", "In our tests the cohesive energies of Th to Cm missed by up to 1 eV per atom.", "A label such as Ba1 counts that element's sites, in the structure's order.", "The formation energy is relative to bcc Ba, fcc Th, hcp Hf and grey As.", "Our list of phases has no other structure of this formula, so none was compared.", "Thorium has no stable isotope, so this crystal is radioactive.", "With spin–orbit coupling a gap in r²SCAN+rVV10 is usually too narrow, so it needn't be nearer the real one than the gap without."], "caution": "Some of these results are doubtful; see the notes after them.", "values": {"formation_energy_eV_per_atom": -1.461, "energy_above_hull_meV_per_atom": 27, "cohesive_energy_eV_per_atom": 5.16, "band_gap_eV": 0.2, "gap_is_direct": false, "least_direct_gap_eV": 0.57, "density_g_per_cm3": 6.97, "volume_Å3_per_atom": 29.86, "magnetic_order": "none", "formation_energy_with_spin_orbit_eV_per_atom": -1.462, "band_gap_with_spin_orbit_eV": 0.08, "least_direct_gap_with_spin_orbit_eV": 0.39, "dimensions_of_bonding": 3, "is_polar": false, "nearest_neighbours_Å": {"Hf–As": 2.82, "Th–As": 2.98, "Ba–As": 3.26}, "neighbours": {"Ba1": "6 As (4 at 3.26 and 2 at 3.40 Å) [BaAs₆ octahedron, angles 77 to 103°]", "Ba2": "6 As (2 at 3.26, 2 at 3.27 and 2 at 3.38 Å) [BaAs₆ octahedron, angles 77 to 100°]", "Th": "6 As (4 at 2.98 and 2 at 2.99 Å) [ThAs₆ octahedron, angles 81 to 95°]", "Hf": "6 As at 2.82 Å [HfAs₆ octahedron]", "As1": "1 Hf at 2.82 Å, 2 Th at 2.99 Å and 3 Ba (2 at 3.27 and 1 at 3.40 Å)", "As2": "1 Hf at 2.82 Å, 2 Th at 2.98 Å and 3 Ba (2 at 3.26 and 1 at 3.38 Å)"}, "lowest_mixture_of_other_formulas": [{"formula": "BaThAs2", "space_group": "R-3m", "share_of_atoms": 0.667, "formation_energy_eV_per_atom": -1.588, "structure_is_from": "OQMD"}, {"formula": "BaHfAs2", "space_group": "R-3m", "share_of_atoms": 0.333, "formation_energy_eV_per_atom": -1.288, "structure_is_from": "Alexandria"}], "energy_above_that_mixture_meV_per_atom": 27}, "structure": {"cell": {"a": 7.445, "b": 12.899, "c": 7.867, "beta": 108.45}, "sites": [["Ba", "2a", 0, 0, 0], ["Ba", "4g", 0, 0.3309, 0], ["Th", "4h", 0, 0.1663, 0.5], ["Hf", "2d", 0, 0.5, 0.5], ["As", "4i", 0.2539, 0, 0.7091], ["As", "8j", 0.2271, 0.342, 0.7073]], "relaxed_in": "r²SCAN+rVV10", "before_relaxation": {"source": "a calculated one from the Alexandria database", "space_group": "C2/m", "cell": {"a": 7.501, "b": 12.994, "c": 7.916, "beta": 108.46}, "sites": [["Ba", "2a", 0, 0, 0], ["Ba", "4g", 0, 0.3312, 0], ["Th", "4h", 0, 0.1662, 0.5], ["Hf", "2d", 0, 0.5, 0.5], ["As", "4i", 0.2528, 0, 0.7075], ["As", "8j", 0.2268, 0.3417, 0.7057]]}}, "notes_on_the_results": {"notes": ["With a gap as narrow as this crystal's, r²SCAN+rVV10 can put the wrong valley lowest, as it does in Ge.", "Through its 6 As, each Ba shares edges with 6 Ba, 4 Th and 2 Hf, and corners with 4 Th and 2 Hf. Through its 6 As, Th shares edges with 6 Ba, 3 Th and 3 Hf, and corners with 6 Ba. Through its 6 As, Hf shares edges with 6 Ba and 6 Th, and corners with 6 Ba.", "No moments survive from a start with parallel spins.", "The band gap is indirect, from Γ to the zone-boundary point k = (0, 1, 0). The least direct gap lies at the zone-boundary point k = (0.5, 0.5, −0.5). Here k is in the reciprocal axes of the conventional cell.", "In r²SCAN+rVV10, a gap as narrow as this crystal's is often half the real one, or less."], "on_the_method": {"known_error": "On compounds with a large volume per atom in our tests, it missed measured formation enthalpies by 0.06 eV per atom and volumes by 1.7% on average. Its competing phases and elements may have used any of our builds. Put on one zero, their energies agreed within 0.13 meV per atom in nine of ten, but about one magnetic run in fifty ended in another state."}}, "run_times": {"relaxation_and_ground_state": ["The learned potential PET-MAD, first guess at the structure, which DFT may not use (12 atoms): 10 s on 4 vCPUs (Intel Xeon).", "Our DFT code, r²SCAN+rVV10 single point, 4 runs (12 atoms): from 17 s (36 k-points, light settings) to 30 s (3×3×3 k-mesh, spin-polarised) on 4 vCPUs (Intel Xeon), summing to 96 s.", "Our DFT code, r²SCAN+rVV10 single point, 2 runs (12 atoms): 11 s (108 k-points) and 23 s (192 k-points) on 16 vCPUs (Intel Xeon).", "Our DFT code, r²SCAN+rVV10 relaxation (12 atoms, 60 k-points, 4 steps): 17 s on 16 vCPUs (Intel Xeon).", "Our DFT code, r²SCAN+rVV10 single point with band energies, 3 runs (12 atoms, 80 k-points): from 18 s (bands at 46 k-points) to 30 s (bands at 137 k-points) on 16 vCPUs (Intel Xeon), summing to 66 s.", "Our DFT code, r²SCAN+rVV10+SOC single point with band energies, 2 runs (12 atoms, 36 k-points): 28 s (with a search for the band edges over many further k-points) and 40 s (bands at 11 k-points) on 16 vCPUs (Intel Xeon).", "Together these used 56 vCPU-minutes."]}}